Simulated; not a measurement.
{"formula": "W2MnFe3", "space_group": "R-3m", "property": "Bader charges", "method": {"name": "r²SCAN, with Bader's analysis of the density", "program": "our DFT code", "known_error": "In our tests on over 100 crystals, our DFT code's and VASP's mean charges of an element differed by 0.01 e in the median, and by about 0.3 e at most, in perchlorates, where our DFT code's match a calculation with all the electrons."}, "notes": ["Sites are numbered by element in the order of the structure's list, and are given only where an element's atoms differ by 0.05 e or more.", "A range is over the atoms of one site, which the magnetic order or its distortion makes unlike.", "A Bader charge is not an oxidation state: in a salt it's usually smaller, and in an alloy it also counts how the atoms share the space.", "Our own script averages the atoms' charges, and gives any maximum of the density on a bond between two like atoms of a non-metal or metalloid to those atoms.", "Electrons between the atoms, as in an electride, count as an atom's unless the density has a maximum there.", "The values leave out spin–orbit coupling.", "The remaining notes are on the crystal's structure and ground state.", "r²SCAN puts the magnetic metals Cr, Fe and Co too low in energy beside many of their compounds, so one that has been made can seem unstable, most of all where that element is among its competing phases.", "r²SCAN can give a metal moments that are too large, or that the real one lacks, and can choose the wrong order."], "caution": "The crystal's structure or ground state is in some doubt; see the notes after the results.", "structure": {"cell": {"a": 4.733, "c": 11.915}, "sites": [["W", "6c", 0, 0, 0.3745], ["Mn", "3a", 0, 0, 0], ["Fe", "9d", 0.5, 0, 0.5]], "relaxed_in": "r²SCAN", "starting_structure": "a calculated one from the Alexandria database"}, "values": {"mean_charges_e": {"W": 0.19, "Mn": 0.15, "Fe": -0.18}, "charges_of_unlike_sites_e": {"W": {"from": 0.15, "to": 0.22}}, "mean_basin_volumes_Å3": {"W": 16.4, "Mn": 10.7, "Fe": 11.2}}, "ground_state": {"method": "r²SCAN", "program": "our DFT code", "energy_above_hull_meV_per_atom": 145, "magnetic_order": "antiferromagnetic"}, "repeats": [{"of": "Bader's analysis", "report": ["The program critic2 divided VASP's r²SCAN density of our DFT code's structure among the atoms by Bader's method.", "Bader charges, in e, as each element's mean: W +0.21, Mn +0.14 and Fe −0.19.", "Where an element's atoms differ, their charges by site are: W +0.18 to +0.24."]}], "notes_on_the_results": {"notes": ["The remaining notes are on the crystal's structure and ground state.", "Another structure of this formula, one from OQMD in space group P6_3/mmc, lies 8 meV per atom below the crystal.", "In its magnetic order, a distortion shifts atoms by up to 0.06 Å, which is averaged out in the structure that is given."]}, "run_times": {"this_property": ["Our DFT code, r²SCAN single point with Bader charges (12 atoms, 784 k-points, spin-polarised): 34 s on 16 vCPUs (AMD EPYC)."]}}